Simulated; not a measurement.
{"formula": "MgMn2Au9", "space_group": "P4/mmm", "property": "altermagnetism and spin splitting", "method": {"name": "r²SCAN", "program": "dft", "known_error": "Its classing of a given order agreed with a second analysis for all 137 antiferromagnets in our tests, so it is as sure as the calculated order and structure."}, "notes": ["The values leave out spin–orbit coupling.", "The remaining notes are on the crystal's structure and ground state.", "r²SCAN can give a metal moments that are too large, or that the real one lacks, and can choose the wrong order."], "structure": {"cell": {"a": 4.1, "c": 12.273}, "sites": [["Mg", "1a", 0, 0, 0], ["Mn", "2g", 0, 0, 0.3335], ["Au", "1c", 0.5, 0.5, 0], ["Au", "2e", 0, 0.5, 0.5], ["Au", "2h", 0.5, 0.5, 0.3342], ["Au", "4i", 0, 0.5, 0.1679]], "relaxed_in": "r²SCAN", "starting_structure": "a calculated one from the Alexandria database"}, "values": {"is_altermagnet": false, "largest_spin_moment_within_a_sphere_μB": 4.4}, "ground_state": {"method": "r²SCAN", "program": "dft", "energy_above_hull_meV_per_atom": 39, "magnetic_order": "antiferromagnetic"}, "notes_on_the_results": {"notes": ["In the calculated order, spins are opposed in 2/5 of the Mn–Mn pairs at 4.10 Å and in 3/4 at 5.79 Å. The real crystal's pattern can be another.", "It isn't an altermagnet, since a translation takes one spin's atoms to the other's, which makes the two spins' bands the same at every k-point. None of the orders that were searched is one."]}}